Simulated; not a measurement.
{"material": "amorphous SiO₂/largely crystalline HfO₂ with an oxide layer of 50% Ag and 50% Mg", "family": "dipole layers between amorphous silica and largely crystalline hafnia", "design": {"dopant": "Mg", "codopant": "Ag", "share": 50}, "added_cations_1e14_per_cm2": {"Ag": 3.63, "Mg": 3.63}, "method": "Learned potentials made this structure. NEP89 quenched the two films, and PET-MAD relaxed them, and then, with every mass set to 25 u, melted the middle of the stack at 5000 K, held it at 3200 K for 4.5 ps, cooled it to 1400 K in 9 ps and then to 100 K, and relaxed it. r²SCAN at 500 eV (PAW, Γ point, dipole correction) then relaxed it for up to 12 steps, towards 0.12 eV/Å. Atoms tagged 0 stayed where the potentials put them, and those tagged 2 moved as one body. The undoped stacks' and crystalline oxides' values were calculated beforehand in the DFT code, with the same PAW files. A threshold shift is the vacuum step of a blank, which is the same stack with a layer of HfO₂, less this stack's.", "check_against_measurements": "This method missed its check: for six elements, differences between mean shifts were 0.32 V off, where 0.25 was allowed and predicting no change gives 0.44. That supports a large change's direction, and not its size. The other quantities are unchecked. No measured shift was compared for Ag.", "limits": "There is no silicon channel, gate metal or fixed charge, and the layer was put at the interface by hand. The potentials have no explicit long-range electrostatics. PET-MAD's energies favour large dipoles more than r²SCAN's do, so it probably exaggerates differences between layers. The slab's free faces can set its gap. The melt's height is fixed by an assumed volume for each oxide, which the added thickness mostly repeats.", "note": "This is one small glass. Its step scatters from glass to glass by 0.6 to 1.2 V, depending on the layer, so only the mean of many is a prediction. A state's shares are as the DFT code divides it among the atoms, and another division would give other shares.", "zero_of_the_shifts": "The blank only adds HfO₂ to HfO₂, which should shift nothing, yet its vacuum step lies 0.26 ± 0.05 V from that of the stack with no layer, for an unknown cause. So the zero of these shifts is unsure by about that much, and those from the blank were mostly more negative than the measured ones.", "threshold_shift_of_all_cells_V": {"mean": -0.776, "standard_error": 0.081, "cells": 123, "mean_from_the_stack_with_no_layer": -0.506}, "r2SCAN": {"vacuum_step_hafnia_less_silica_eV": -0.626, "slab_gap_eV": 3.102, "highest_filled_state_shares": {"Si": 0.01, "O": 0.36, "Hf": 0.01, "Mg": 0.0, "Ag": 0.62}, "lowest_empty_state_shares": {"Si": 0.03, "O": 0.45, "Hf": 0.05, "Mg": 0.01, "Ag": 0.46}, "threshold_shift_V": -0.99, "largest_force_left_eV_per_angstrom": 0.104, "dopants": {"Ag": {"effective_coordination_number": 3.03, "oxygen_bond_angstrom": 2.386, "share_of_its_oxygens_on_Si": 0.62, "share_of_its_oxygens_on_Hf": 0.77}, "Mg": {"effective_coordination_number": 4.09, "oxygen_bond_angstrom": 1.983, "share_of_its_oxygens_on_Si": 0.31, "share_of_its_oxygens_on_Hf": 0.92}}, "Si_O_Si_bridges": 37, "oxygens_on_one_Si": 22, "O_O_bonds": 0}, "structure_from_the_learned_potentials": {"cell_angstrom": [10.5, 10.5, 28.0], "elements": "Si O Si O O O O O O Si O O O O Si Si O Si O Si O O O O Si O Si Si O O Si O O Si Si Si O O O Si O Si O O O Si Si Si Si O O O O O O O O O O O Si Si O O Si O O Si O O O O Hf O O O O O O O O O O O Hf Hf Hf O Hf O O O O O Hf Hf O O Hf O Hf O O O Hf O O O O Hf Hf O O Hf O O O O Hf Hf O O Hf Hf O O Hf O O Hf O O O Hf Hf O O O Hf O Hf O Hf O Mg O Mg Ag O Ag Mg Ag O Ag O O O Mg", "tags": "11101010110010101110000110000110000010011010110111100110111000100001110011112122211211121222111221212222121122212221211121121112211112211221222211111111111111", "positions_angstrom": [[7.47, 0.92, 15.135], [0.168, 0.819, 10.308], [6.407, 6.94, 10.845], [9.895, 1.526, 6.14], [9.606, 1.328, 18.012], [2.95, 8.216, 5.418], [5.084, 6.831, 11.81], [3.954, 6.67, 8.843], [6.629, 1.814, 14.08], [9.978, 0.617, 11.781], [7.539, 0.433, 5.372], [5.524, 9.154, 5.343], [2.205, 7.871, 11.544], [8.316, 4.594, 7.784], [7.169, 0.644, 11.31], [4.426, 3.384, 8.666], [2.802, 4.875, 11.816], [6.932, 5.32, 8.388], [1.867, 2.705, 10.401], [0.412, 2.685, 6.683], [1.203, 8.597, 7.33], [1.874, 0.763, 8.308], [1.94, 2.366, 6.267], [7.026, 5.72, 9.962], [0.003, 6.149, 13.357], [10.326, 4.081, 6.118], [7.068, 9.426, 5.814], [8.041, 10.284, 8.413], [0.317, 2.795, 8.312], [6.293, 6.674, 7.625], [3.071, 3.385, 11.27], [9.375, 7.399, 7.364], [2.1, 6.208, 6.913], [9.219, 7.242, 5.746], [4.06, 9.236, 6.073], [2.875, 1.327, 7.118], [8.552, 1.431, 11.715], [3.12, 4.274, 8.338], [8.546, 5.795, 5.421], [8.693, 2.489, 17.427], [8.597, 10.442, 14.415], [1.636, 7.568, 6.14], [7.578, 7.436, 11.804], [5.764, 4.244, 8.313], [1.474, 6.482, 14.073], [4.487, 4.671, 15.683], [8.265, 1.59, 6.249], [5.161, 7.638, 8.375], [1.02, 7.156, 10.65], [4.35, 3.249, 10.268], [7.522, 10.357, 9.911], [0.289, 7.352, 5.213], [3.415, 0.221, 6.074], [0.055, 6.443, 11.75], [5.877, 8.104, 9.762], [9.588, 9.929, 8.077], [3.887, 8.205, 13.984], [5.919, 1.608, 11.444], [9.677, 9.556, 12.038], [7.849, 1.303, 7.828], [10.303, 8.498, 8.127], [2.657, 5.803, 8.387], [1.562, 6.067, 9.546], [7.112, 9.356, 7.446], [8.732, 4.411, 6.24], [4.313, 8.902, 7.624], [8.168, 8.371, 5.212], [1.035, 1.796, 9.372], [3.322, 2.512, 12.608], [0.124, 8.138, 9.678], [4.19, 2.051, 7.764], [7.878, 3.098, 5.747], [4.796, 1.348, 13.161], [4.424, 5.402, 19.179], [0.941, 5.391, 19.082], [1.481, 1.599, 15.653], [0.795, 4.113, 22.787], [4.401, 3.018, 18.014], [4.296, 4.113, 22.787], [0.796, 9.362, 22.788], [9.548, 1.704, 20.778], [4.182, 0.4, 14.983], [5.903, 4.877, 16.545], [7.796, 9.361, 22.787], [3.347, 1.837, 16.503], [5.216, 9.109, 15.549], [6.07, 8.381, 19.058], [4.297, 9.362, 22.787], [2.496, 9.152, 18.707], [6.047, 9.679, 20.968], [6.044, 1.706, 20.778], [9.547, 9.679, 20.967], [10.244, 9.543, 16.526], [2.843, 0.219, 17.604], [0.12, 0.378, 14.943], [2.545, 8.211, 22.358], [4.293, 6.922, 22.725], [6.567, 0.033, 16.111], [9.547, 2.962, 22.36], [9.974, 4.684, 13.699], [4.297, 5.547, 21.257], [7.798, 4.112, 22.788], [7.799, 6.92, 22.728], [4.298, 1.672, 22.734], [0.63, 7.867, 15.865], [2.546, 4.431, 20.969], [2.002, 7.887, 17.27], [4.527, 5.512, 14.319], [9.547, 4.426, 20.965], [6.047, 2.962, 22.361], [9.547, 8.211, 22.359], [9.446, 3.93, 17.38], [0.796, 6.92, 22.732], [4.298, 0.3, 21.262], [2.54, 6.957, 20.774], [4.386, 9.387, 19.322], [0.797, 1.671, 22.733], [9.553, 7.293, 14.134], [8.283, 8.668, 13.186], [3.398, 6.399, 13.005], [2.548, 1.709, 20.779], [7.675, 9.428, 19.007], [9.554, 5.57, 18.4], [2.546, 2.964, 22.362], [4.265, 3.115, 15.231], [1.163, 9.303, 14.436], [2.724, 4.526, 18.4], [6.048, 4.429, 20.969], [6.047, 6.955, 20.776], [5.981, 4.154, 18.455], [9.714, 6.795, 16.909], [1.944, 2.865, 17.785], [7.29, 2.697, 18.172], [7.798, 0.297, 21.26], [0.796, 5.549, 21.258], [0.8, 10.147, 19.178], [3.216, 5.148, 16.599], [7.796, 1.67, 22.73], [0.798, 0.299, 21.261], [7.633, 5.542, 19.075], [7.799, 5.546, 21.258], [9.55, 6.954, 20.776], [6.046, 8.212, 22.357], [2.548, 9.683, 20.97], [2.484, 9.291, 13.04], [0.364, 1.15, 13.021], [5.3, 8.707, 12.602], [1.276, 3.32, 13.922], [5.481, 8.072, 17.201], [7.745, 5.977, 15.624], [1.014, 1.268, 18.082], [8.214, 3.434, 13.556], [3.993, 10.225, 12.2], [3.368, 10.022, 10.06], [6.817, 9.946, 12.352], [6.558, 8.354, 14.332], [8.498, 1.999, 15.85], [9.429, 9.898, 18.357]]}, "structure_after_r2SCAN": {"cell_angstrom": [10.5, 10.5, 28.0], "elements": "Si O Si O O O O O O Si O O O O Si Si O Si O Si O O O O Si O Si Si O O Si O O Si Si Si O O O Si O Si O O O Si Si Si Si O O O O O O O O O O O Si Si O O Si O O Si O O O O Hf O O O O O O O O O O O Hf Hf Hf O Hf O O O O O Hf Hf O O Hf O Hf O O O Hf O O O O Hf Hf O O Hf O O O O Hf Hf O O Hf Hf O O Hf O O Hf O O O Hf Hf O O O Hf O Hf O Hf O Mg O Mg Ag O Ag Mg Ag O Ag O O O Mg", "tags": "11101010110010101110000110000110000010011010110111100110111000100001110011112122211211121222111221212222121122212221211121121112211112211221222211111111111111", "positions_angstrom": [[7.649, 0.572, 15.072], [0.18, 0.768, 10.282], [6.441, 6.874, 10.759], [9.895, 1.526, 6.14], [9.948, 0.847, 17.869], [2.95, 8.216, 5.418], [5.145, 6.728, 11.732], [3.954, 6.67, 8.843], [6.808, 1.571, 14.125], [10.054, 0.46, 11.76], [7.539, 0.433, 5.372], [5.524, 9.154, 5.343], [2.238, 7.732, 11.524], [8.316, 4.594, 7.784], [7.243, 0.544, 11.36], [4.426, 3.384, 8.666], [2.847, 4.757, 11.712], [6.927, 5.314, 8.334], [1.895, 2.634, 10.371], [0.412, 2.685, 6.683], [1.203, 8.597, 7.33], [1.874, 0.763, 8.308], [1.94, 2.366, 6.267], [7.06, 5.667, 9.895], [0.073, 5.877, 13.233], [10.326, 4.081, 6.118], [7.068, 9.426, 5.814], [8.041, 10.284, 8.413], [0.317, 2.795, 8.312], [6.27, 6.662, 7.576], [3.118, 3.252, 11.241], [9.375, 7.399, 7.364], [2.1, 6.208, 6.913], [9.219, 7.242, 5.746], [4.06, 9.236, 6.073], [2.875, 1.327, 7.118], [8.64, 1.29, 11.776], [3.12, 4.274, 8.338], [8.546, 5.795, 5.421], [9.06, 2.034, 17.299], [8.72, 10.076, 14.32], [1.636, 7.568, 6.14], [7.663, 7.326, 11.653], [5.764, 4.244, 8.313], [1.545, 6.204, 13.956], [4.646, 4.216, 15.415], [8.265, 1.59, 6.249], [5.155, 7.63, 8.355], [1.026, 7.097, 10.62], [4.403, 3.127, 10.244], [7.532, 10.338, 9.908], [0.289, 7.352, 5.213], [3.415, 0.221, 6.074], [0.051, 6.325, 11.671], [5.908, 8.072, 9.724], [9.588, 9.929, 8.077], [3.993, 7.98, 13.926], [6.017, 1.542, 11.526], [9.755, 9.387, 11.912], [7.849, 1.303, 7.828], [10.303, 8.498, 8.127], [2.657, 5.803, 8.387], [1.542, 6.017, 9.512], [7.112, 9.356, 7.446], [8.732, 4.411, 6.24], [4.313, 8.902, 7.624], [8.168, 8.371, 5.212], [1.02, 1.769, 9.358], [3.356, 2.343, 12.543], [0.146, 8.107, 9.662], [4.19, 2.051, 7.764], [7.878, 3.098, 5.747], [4.898, 1.261, 13.205], [4.743, 4.784, 18.956], [1.226, 4.826, 18.88], [1.692, 1.174, 15.629], [1.107, 3.346, 22.566], [4.765, 2.457, 17.696], [4.609, 3.346, 22.566], [1.108, 8.595, 22.567], [9.86, 0.937, 20.557], [4.413, 0.042, 14.868], [6.093, 4.385, 16.23], [8.109, 8.594, 22.566], [3.628, 1.346, 16.369], [5.42, 8.732, 15.476], [6.412, 7.699, 18.861], [4.61, 8.595, 22.566], [2.813, 8.57, 18.456], [6.36, 8.912, 20.747], [6.357, 0.939, 20.557], [9.86, 8.912, 20.746], [10.406, 9.13, 16.391], [3.204, -0.356, 17.382], [0.226, 0.071, 14.92], [2.858, 7.444, 22.137], [4.606, 6.155, 22.504], [6.746, -0.322, 16.049], [9.86, 2.195, 22.139], [10.117, 4.378, 13.504], [4.609, 4.78, 21.036], [8.111, 3.346, 22.567], [8.111, 6.153, 22.507], [4.61, 0.905, 22.513], [0.794, 7.491, 15.671], [2.859, 3.664, 20.748], [2.259, 7.394, 16.99], [4.596, 5.153, 14.114], [9.86, 3.659, 20.744], [6.359, 2.195, 22.14], [9.86, 7.444, 22.138], [9.807, 3.467, 17.218], [1.109, 6.153, 22.511], [4.61, -0.467, 21.041], [2.853, 6.19, 20.553], [4.709, 8.701, 19.074], [1.11, 0.904, 22.512], [9.608, 6.975, 14.056], [8.432, 8.423, 13.067], [3.486, 6.227, 12.91], [2.861, 0.942, 20.558], [7.981, 8.815, 18.843], [9.844, 5.124, 18.23], [2.859, 2.197, 22.141], [4.426, 2.66, 14.936], [1.225, 8.998, 14.289], [2.988, 4.009, 18.234], [6.36, 3.662, 20.748], [6.36, 6.188, 20.555], [6.284, 3.642, 18.12], [9.961, 6.38, 16.782], [2.301, 2.284, 17.806], [7.634, 2.206, 17.996], [8.11, -0.47, 21.039], [1.109, 4.782, 21.037], [1.114, 9.53, 18.95], [3.394, 4.577, 16.396], [8.109, 0.903, 22.509], [1.111, -0.468, 21.04], [7.903, 4.987, 18.829], [8.111, 4.779, 21.037], [9.862, 6.188, 20.555], [6.359, 7.445, 22.136], [2.86, 8.916, 20.749], [2.596, 9.133, 12.972], [0.474, 0.9, 13.012], [5.376, 8.603, 12.544], [1.386, 3.015, 13.964], [5.872, 7.5, 16.976], [7.793, 5.81, 15.439], [1.343, 0.704, 17.948], [8.318, 3.212, 13.6], [4.085, 10.12, 12.181], [3.457, 10.257, 10.084], [6.913, 9.799, 12.342], [6.686, 8.057, 14.186], [8.853, 1.53, 15.724], [9.701, 9.405, 18.211]]}, "run_times": ["melt and quench of 2 cells with the learned potential PET-MAD, 64 runs (158 atoms): 2,712 to 5,168 s each on 4 vCPUs (AMD EPYC, Intel Xeon).", "r²SCAN relaxation, 124 runs (158 atoms): 103 to 993 s each on 16 vCPUs (AMD EPYC, Intel Xeon).", "HSE06 single point, 3 runs (158 atoms): 887 to 1,082 s each on 16 vCPUs (Intel Xeon)."]}